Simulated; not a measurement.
{"formula": "MnPdCuGa", "space_group": "F-43m", "property": "magnetic ground state among collinear orders", "method": {"name": "r²SCAN", "program": "dft", "known_error": "On metals of V to Ni other than oxides and halides in our tests, it told rightly whether a magnet has a net moment or is an antiferromagnet in 82 of 96, made strong magnets' net moments 14% too large on average, and gave moments to 13 of 22 that have no magnetic order. Its competing phases and elements may have used any of our builds. Put on one zero, their energies agreed within 0.13 meV per atom in nine of ten, but about one magnetic run in fifty ended in another state."}, "notes": ["The moments are spins alone, and a site's is that within a sphere whose radius is about 0.4 of its atom's shortest bond.", "Moments that are too large can reverse the polarisation's sign, as they do in iron.", "In our tests r²SCAN made most magnetic metals' net moments too large, a few by over half. A weak moment can be several times too large, and even a large one may not be real."], "caution": "Some of these results are doubtful; see the notes after them.", "values": {"magnetic_order": "ferromagnetic", "kind_of_order_is_decided_in_this_method": true, "net_moment_μB_per_formula_unit": 4.16, "magnetisation_T": 0.87, "site_moments_μB": {"Mn": 3.98, "Pd": 0.13, "Cu": 0.04, "Ga": -0.05}, "spin_polarisation_at_fermi_level_percent": -14, "list_of_orders": [{"order": "parallel spins", "energy_meV_per_magnetic_atom": 0}, {"order": "spins opposed in 1/4 of the Mn–Mn pairs at 4.29 Å and half at 6.06 Å", "energy_meV_per_magnetic_atom": 36}, {"order": "spins opposed in 2/3 of the Mn–Mn pairs at 4.29 Å and 1/3 at 6.06 Å", "energy_meV_per_magnetic_atom": 53}, {"order": "spins opposed in half of the Mn–Mn pairs at 4.29 Å and all at 6.06 Å", "energy_meV_per_magnetic_atom": 56}]}, "structure": {"cell": {"a": 6.06}, "sites": [["Mn", "4a", 0, 0, 0], ["Pd", "4c", 0.25, 0.25, 0.25], ["Cu", "4d", 0.75, 0.75, 0.75], ["Ga", "4b", 0.5, 0.5, 0.5]], "relaxed_in": "r²SCAN", "starting_structure": "a calculated one from the Open Quantum Materials Database"}, "ground_state": {"method": "r²SCAN", "program": "dft", "energy_above_hull_meV_per_atom": 50}, "notes_on_the_results": {"notes": ["By their coarse meshes of k-points, the list's energies can be several meV off.", "The polarisation is averaged over about 0.1 eV, and is negative since it favours the minority spin.", "This is the lowest state found from five collinear starts. The list's distances and energies, per Mn, are from rougher runs with fewer k-points, on the structure relaxed from parallel spins. With the two compared states relaxed and with the full k-points, the best other state of short period (spins opposed in half of the pairs at 4.29 Å and all at 6.06 Å) lies 49 meV per Mn higher. An order that turns over less often, as with two layers up and two down, or unevenly, as with one spin in four, lies closer to parallel spins, at +36 meV per Mn in the rougher runs, but isn't counted as the best other state. The list leaves out further states, from +82 up."]}}